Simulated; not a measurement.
{"formula": "RbBiNb2O7", "space_group": "Pmc2_1", "property": "spin–orbit splittings at the band edges", "method": {"name": "r²SCAN with spin–orbit coupling", "program": "dft", "known_error": "In our tests on 11 semiconductors with no atom heavier than tellurium, r²SCAN's split-off energies were typically 5% under the measured ones (in Carrier and Wei, arXiv:cond-mat/0403409), while its gaps are usually too narrow, and its spin splittings have had only one test against measurement (Sakano et al., arXiv:1205.3005)."}, "notes": ["The bands, and so the gap, were made self-consistent with spin–orbit coupling, with no atom moved.", "Coordinates of k are in the reciprocal axes of the conventional cell."], "structure": {"cell": {"a": 11.365, "b": 5.372, "c": 5.448}, "sites": [["Rb", "2a", 0, 0.2464, 0], ["Bi", "2b", 0.5, 0.2259, 0.0544], ["Nb", "4c", 0.2872, 0.2539, 0.49], ["O", "2b", 0.5, 0.1758, 0.4536], ["O", "4c", 0.1326, 0.2768, 0.4956], ["O", "4c", 0.3119, 0.0592, 0.1679], ["O", "4c", 0.3372, 0.4618, 0.7648]], "relaxed_in": "r²SCAN", "starting_structure": "a guess, made by putting other elements into another crystal's structure, and relaxing or resizing it with learned potentials"}, "values": {"r²SCAN_gap_without_the_coupling_eV": 3.05, "r²SCAN_gap_with_the_coupling_eV": 3.04, "valence_top_at": "near k = (0.5, 0.33, 0)", "conduction_bottom_at": "Γ", "valence_spin_splitting_meV": 18, "conduction_spin_splitting_meV": 0, "conduction_spin_splitting_coefficient_α_eV_Å": 0.09}, "ground_state": {"method": "r²SCAN", "program": "dft", "energy_above_hull_meV_per_atom": 0, "magnetic_order": "none"}, "notes_on_the_results": {"notes": ["Without the coupling, neither edge is a threefold level that lies clear of the other bands, so no split-off energy is given.", "Spins at the valence edge: the band's two branches lie 18 meV apart. The edge lies 0.195 Å⁻¹ from the zone-boundary point k = (0.5, 0.5, 0), where time reversal makes them meet, and 23 meV higher than the band there. That is more than the splitting, so the edge has been moved by something else, and no linear coefficient describes it. Close to that point the band's branches part by 2αk, with α of 0.09 eV Å along [0 1 0] and next to nothing across it, which doesn't count as the edge's.", "Spins at the conduction edge: the band's two branches lie within 1 meV of each other. Near Γ they part by 2αk, with a linear coefficient α of 0.09 eV Å along [0 1 0] and next to nothing across it. The spins keep mostly to one axis, along [1 0 0]. Their component along it makes up 100% of their squared length, with each direction of k weighted by its splitting squared. Rashba's pattern makes up 49% of the spins' squared length, with the same weights.", "The remaining notes are on the crystal's structure and ground state.", "Without spin–orbit coupling, a wide gap in r²SCAN of an oxide of Bi is typically within about 10% of the measured edge of absorption."]}, "run_times": {"this_property": ["r²SCAN+SOC single point with band energies (22 atoms, 36 k-points, with a search for the band edges over many further k-points): 2.5 min on 16 vCPUs (Intel Xeon)."]}}